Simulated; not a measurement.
{"formula": "ScFePt6", "space_group": "P4/mmm", "property": "orbital make-up of the electronic states", "method": {"name": "r²SCAN, with Löwdin's projections of the states", "program": "our DFT code", "known_error": "In our tests on 61 crystals, our DFT code and VASP agreed within 0.05 eV on a centre and 1 point on a share nine times in ten, but another choice of orbitals often changes a share by 10 to 60% of itself, and typically moves a centre by 0.1 eV, or by 0.3 for an early metal's d and 0.7 for a metal's p."}, "notes": ["Our DFT code projects the states on free atoms' orbitals, made orthogonal by Löwdin's method, and our own script averages over energy, so counts and shares are approximate.", "A shell's centre is the mean energy of the middle 80% of its filled states, over all its element's atoms, and its marks are the means around their 10% and 90% points. Its count includes its share of the bonds, so a formally empty shell has one too.", "Energies are from the Fermi level, and states are counted down to −12 eV, or −17 for Sc 3d. A shell may have gaps between its marks, so its centre is a mean and needn't be a level. Weight in a distant band can pull a mark far out, and the centre too.", "Densities of states are of both spins, and are converged to about 5%, except beside narrow peaks and in dips. Those at the Fermi level are averaged over about 0.1 eV, so beside a steep edge they take in its tail.", "The rest of the states lies in shells that aren't named, such as most elements' outer s, or in no orbital, as between the atoms. Most metals' empty p shells aren't projected on, so their neighbours' counts and shares take in part of that weight.", "The d shell of Sc is wide enough to take in part of the neighbours' states, so its weight in the filled states and at the Fermi level can be too high.", "These states are calculated without spin–orbit coupling, which would split Pt 5d.", "The remaining notes are on the crystal's structure and ground state.", "r²SCAN puts the magnetic metals Cr, Fe and Co too low in energy beside many of their compounds, so one that has been made can seem unstable, most of all where that element is among its competing phases.", "r²SCAN can give a metal moments that are too large, or that the real one lacks, and can choose the wrong order."], "structure": {"cell": {"a": 3.938, "c": 7.858}, "sites": [["Sc", "1a", 0, 0, 0], ["Fe", "1b", 0, 0, 0.5], ["Pt", "1c", 0.5, 0.5, 0], ["Pt", "1d", 0.5, 0.5, 0.5], ["Pt", "4i", 0, 0.5, 0.2577]], "relaxed_in": "r²SCAN", "starting_structure": "a calculated one from the Alexandria database"}, "values": {"filled_shells": {"Sc 3d": {"electrons_per_atom": 1.9, "centre_eV": -3.16, "lower_mark_eV": -6.0, "upper_mark_eV": -0.7}, "Fe 3d": {"electrons_per_atom": 6.3, "centre_eV": -4.31, "lower_mark_eV": -6.2, "upper_mark_eV": -1.5}, "Pt 5d": {"electrons_per_atom": 9.0, "centre_eV": -3.53, "lower_mark_eV": -6.0, "upper_mark_eV": -1.2}}, "states_at_the_fermi_level_per_eV_per_atom": 0.63, "mean_states_per_eV_per_atom_in_ranges_from_the_fermi_level": {"−1.5 to 0 eV": 0.79, "−0.3 to 0 eV": 0.7, "0 to 0.3 eV": 0.56, "0 to 1.5 eV": 0.58}, "shares_at_the_fermi_level_percent": {"Pt 5d": 77, "Fe 3d": 7, "Sc 3d": 4, "the rest": 12}, "states_at_the_fermi_level_per_eV_per_atom_of_its_element": {"Sc 3d": 0.2, "Fe 3d": 0.35, "Pt 5d": 0.65}}, "ground_state": {"method": "r²SCAN", "program": "our DFT code", "energy_above_hull_meV_per_atom": 5, "magnetic_order": "ferromagnetic"}, "notes_on_the_results": {"notes": ["Within 1.5 eV of the Fermi level the density of states, per eV and atom and averaged over about 0.1 eV, is highest (1.23) at +0.70 eV. It stays above half of that from +0.53 to +0.97 eV. Within 1.5 eV of the Fermi level it is lowest (0.20) at the upper end of that range."]}, "run_times": {"this_property": ["Our DFT code, r²SCAN single point with density of states (8 atoms, 405 k-points, 2,601-point k-mesh for the density of states, spin-polarised): 29 s on 16 vCPUs (AMD EPYC)."]}}